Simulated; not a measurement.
{"material": "amorphous Dy₀.₈Al₀.₂O₁.₀₉N₀.₂₇ on InGaAs₂", "family": "amorphous insulators on silicon, germanium and other cubic channels", "design": {"channel": "InGaAs2", "host": "Dy", "guest": "Al", "share": 0.2, "nitrogen": 0.2}, "what": "one cell of amorphous Dy₀.₈Al₀.₂O₁.₀₉N₀.₂₇", "formula": "Al9Dy35N12O48", "method": "Quenched from the melt with the learned potential PET-MAD, which also gave the vibrations, and relaxed with its cell in r²SCAN (our DFT code). The gap with vibrations is from one snapshot, so its difference from the gap at rest is noisy. A gap is at Γ. It passes over one filled level for every 20 anions, and up to as many empty ones that are spread over fewer than ten atoms. The optical permittivity is from r²SCAN in VASP.", "check_against_measurements": {"summary": "This method failed its check, against internal photoemission from one group on 12 channels and photoemission from seven groups on silicon. Between channels, a change in the insulator's conduction edge over the channel's valence edge was 0.68 eV off (root mean square), where 0.5 was allowed and predicting no change gives 0.70. A change of insulator was 0.69 eV off for electrons, against 0.64, and 0.87 for holes, against 0.92. Without silica, both were about twice as far off as predicting no change. Against internal photoemission, the conduction edges of insulators other than silica lay 0.5 eV too low on silicon, on average, and 0.5 eV too high on germanium. Barriers for holes were 0.7 eV too high on average, and Al₂O₃'s and HfO₂'s on silicon 0.9 to 2.3 eV too high. Nine of the alloy channels weren't compared, SiGe among them. The channel's gap, which the barrier for electrons subtracts, is unchecked, as are the density, the permittivity and the bonds.", "properties": {}}, "known_limit": "Where our DFT code holds a lanthanide's 4f shell in the core, it uses pslibrary's PAW files with an added f projector. That projector was set by agreement with VASP, so a repeat in VASP isn't wholly independent.", "caveats": ["The learned potential treated Dy as Y. DFT has Dy with its 4f shell in the core, so the edges leave out any 4f levels.", "By our own rule, a cell is partly crystallised if its cations' strongest Bragg peak is over half a perfect crystal's. Glassy ones have 0.15 to 0.4 of it, and some lie between.", "The hybrid's gaps of these glasses can miss those of real films by about 2 eV either way. Silica's is 9.9 eV against a measured 8.9 (Afanas'ev and Stesmans, 2000)."], "quench_ps": 13.8, "partly_crystallised": false, "density_g_cm3": 7.517, "optical_permittivity_zz": 4.232, "gap_ev": {"r2scan": 2.846, "hse06": 3.617, "dielectric_dependent_pbe0": 4.235, "dielectric_dependent_pbe0_with_vibrations": 4.116}, "cations": {"Al": {"anions_around": 4.222, "median_bond_angstrom": 1.795}, "Dy": {"anions_around": 5.943, "median_bond_angstrom": 2.302}}, "largest_force_left_ev_angstrom": 0.06, "structure_from_learned_potential": {"lattice_angstrom": [[11.519, 0.0, 0.0], [0.0, 11.519, 0.0], [0.0, 0.0, 11.519]], "sites_fractional": [["O", 0.3894, 0.8105, 0.6719], ["O", 0.9107, 0.8128, 0.1678], ["O", 0.8875, 0.5804, 0.1387], ["Dy", 0.91, 0.2733, 0.4394], ["O", 0.0694, 0.9486, 0.926], ["O", 0.0765, 0.3384, 0.536], ["Dy", 0.2298, 0.2557, 0.5991], ["Dy", 0.7731, 0.681, 0.2668], ["Dy", 0.5951, 0.1973, 0.5193], ["O", 0.5764, 0.6499, 0.5071], ["Dy", 0.3259, 0.1086, 0.3211], ["O", 0.7548, 0.2167, 0.8539], ["N", 0.7544, 0.1623, 0.4074], ["Dy", 0.798, 0.5436, 0.8738], ["Dy", 0.3266, 0.31, 0.0964], ["O", 0.6534, 0.825, 0.3428], ["Dy", 0.0834, 0.3233, 0.8976], ["Dy", 0.2397, 0.6822, 0.6448], ["O", 0.8471, 0.7281, 0.9405], ["O", 0.4981, 0.0917, 0.4012], ["Al", 0.4252, 0.4248, 0.5881], ["Dy", 0.0545, 0.4772, 0.1201], ["Dy", 0.6913, 0.8398, 0.9931], ["O", 0.633, 0.7089, 0.127], ["N", 0.2622, 0.0911, 0.5084], ["N", 0.2344, 0.6946, 0.8546], ["Dy", 0.7911, 0.3879, 0.1669], ["O", 0.2809, 0.0088, 0.8735], ["O", 0.5326, 0.0808, 0.9175], ["N", 0.7145, 0.2168, 0.111], ["Al", 0.0925, 0.5926, 0.8418], ["O", 0.7158, 0.5846, 0.7084], ["O", 0.177, 0.4947, 0.7369], ["O", 0.7279, 0.1119, 0.6432], ["Dy", 0.7049, 0.0869, 0.2421], ["O", 0.3646, 0.906, 0.334], ["Al", 0.4846, 0.0257, 0.0519], ["N", 0.2054, 0.4325, 0.0001], ["O", 0.7935, 0.9632, 0.8885], ["Al", 0.9716, 0.939, 0.2429], ["N", 0.9877, 0.3617, 0.2837], ["O", 0.9335, 0.9022, 0.3895], ["O", 0.1504, 0.1544, 0.0181], ["Dy", 0.7176, 0.5083, 0.5354], ["Dy", 0.8132, 0.9998, 0.5141], ["Al", 0.6686, 0.7682, 0.4838], ["Al", 0.3284, 0.5679, 0.1911], ["O", 0.0269, 0.6838, 0.7202], ["O", 0.9596, 0.3041, 0.0518], ["O", 0.6974, 0.5086, 0.3106], ["Dy", 0.0092, 0.4825, 0.6414], ["O", 0.5737, 0.8293, 0.8473], ["Dy", 0.5461, 0.6783, 0.7069], ["Dy", 0.9491, 0.8575, 0.8168], ["N", 0.1709, 0.8171, 0.504], ["N", 0.1219, 0.0066, 0.2641], ["O", 0.4958, 0.5898, 0.8696], ["Dy", 0.1526, 0.4336, 0.3836], ["O", 0.9617, 0.1236, 0.5488], ["O", 0.4029, 0.8942, 0.0509], ["O", 0.9329, 0.9004, 0.6369], ["O", 0.1822, 0.7977, 0.1272], ["Dy", 0.5078, 0.5028, 0.3591], ["Al", 0.9375, 0.7056, 0.064], ["O", 0.0813, 0.5827, 0.497], ["O", 0.3178, 0.4023, 0.4789], ["O", 0.391, 0.6633, 0.3016], ["Dy", 0.3725, 0.8381, 0.8621], ["O", 0.2242, 0.2673, 0.2598], ["Al", 0.1333, 0.0821, 0.8718], ["Dy", 0.2188, 0.9745, 0.0767], ["O", 0.8945, 0.0558, 0.1753], ["Dy", 0.5404, 0.5587, 0.0485], ["O", 0.1971, 0.1996, 0.782], ["O", 0.1822, 0.5662, 0.2414], ["O", 0.8479, 0.3766, 0.5911], ["Dy", 0.6369, 0.9985, 0.7609], ["Dy", 0.2239, 0.7784, 0.3211], ["O", 0.6604, 0.8744, 0.5923], ["N", 0.5626, 0.3933, 0.5162], ["Dy", 0.0582, 0.196, 0.1905], ["O", 0.3968, 0.5611, 0.6542], ["Dy", 0.0972, 0.9987, 0.4799], ["O", 0.9892, 0.1497, 0.8379], ["O", 0.8049, 0.687, 0.464], ["O", 0.4298, 0.3153, 0.9321], ["O", 0.3844, 0.1132, 0.1277], ["O", 0.3527, 0.6501, 0.0658], ["Dy", 0.868, 0.2153, 0.7078], ["Dy", 0.4967, 0.8198, 0.2268], ["Dy", 0.984, 0.7499, 0.5296], ["Dy", 0.3989, 0.9565, 0.536], ["O", 0.605, 0.9608, 0.125], ["Al", 0.2145, 0.6964, 0.0152], ["Dy", 0.3427, 0.4785, 0.8411], ["O", 0.3845, 0.3261, 0.6979], ["N", 0.4335, 0.4498, 0.1853], ["O", 0.4856, 0.077, 0.6675], ["Dy", 0.6199, 0.2801, 0.9612], ["Dy", 0.8608, 0.1304, 0.9892], ["O", 0.0639, 0.6476, 0.9998], ["Dy", 0.3887, 0.1643, 0.8117], ["N", 0.6938, 0.4529, 0.0075], ["N", 0.9709, 0.4726, 0.8381]]}, "structure_after_r2scan": {"lattice_angstrom": [[11.604, -0.057, 0.009], [-0.057, 11.376, -0.156], [0.009, -0.156, 11.493]], "sites_fractional": [["O", 0.3873, 0.8102, 0.67], ["O", 0.9117, 0.8135, 0.1641], ["O", 0.8892, 0.5809, 0.1387], ["Dy", 0.907, 0.272, 0.4376], ["O", 0.067, 0.9482, 0.9275], ["O", 0.0733, 0.337, 0.5336], ["Dy", 0.2255, 0.2629, 0.6061], ["Dy", 0.7742, 0.6864, 0.2648], ["Dy", 0.5965, 0.1947, 0.5206], ["O", 0.5769, 0.6515, 0.503], ["Dy", 0.3222, 0.1131, 0.3256], ["O", 0.7495, 0.202, 0.8529], ["N", 0.752, 0.1576, 0.4069], ["Dy", 0.7931, 0.5408, 0.8678], ["Dy", 0.3243, 0.3076, 0.0954], ["O", 0.6567, 0.8317, 0.346], ["Dy", 0.0818, 0.3266, 0.8967], ["Dy", 0.2392, 0.6794, 0.6419], ["O", 0.8437, 0.7236, 0.9379], ["O", 0.4897, 0.0903, 0.4095], ["Al", 0.4262, 0.4225, 0.5884], ["Dy", 0.0557, 0.48, 0.127], ["Dy", 0.6864, 0.8352, 0.989], ["O", 0.6316, 0.7081, 0.1291], ["N", 0.2575, 0.0967, 0.5124], ["N", 0.2358, 0.69, 0.8531], ["Dy", 0.7947, 0.3905, 0.1636], ["O", 0.279, 0.008, 0.8753], ["O", 0.5277, 0.0814, 0.9204], ["N", 0.7195, 0.2155, 0.1106], ["Al", 0.0904, 0.593, 0.8397], ["O", 0.7138, 0.5866, 0.7042], ["O", 0.1732, 0.4866, 0.7388], ["O", 0.7293, 0.1131, 0.6408], ["Dy", 0.7157, 0.0817, 0.2368], ["O", 0.3619, 0.9095, 0.3326], ["Al", 0.4826, 0.0245, 0.0539], ["N", 0.2027, 0.4339, 0.0051], ["O", 0.793, 0.959, 0.8924], ["Al", 0.9757, 0.9386, 0.242], ["N", 0.9875, 0.3651, 0.285], ["O", 0.9365, 0.8994, 0.3868], ["O", 0.1505, 0.1559, 0.0203], ["Dy", 0.7185, 0.5094, 0.5308], ["Dy", 0.8121, 0.996, 0.5131], ["Al", 0.6708, 0.7698, 0.4847], ["Al", 0.3308, 0.5658, 0.1917], ["O", 0.0263, 0.6843, 0.7212], ["O", 0.9599, 0.3062, 0.0512], ["O", 0.697, 0.5116, 0.3069], ["Dy", 0.0066, 0.4832, 0.6384], ["O", 0.5721, 0.8334, 0.8433], ["Dy", 0.5455, 0.6812, 0.7036], ["Dy", 0.9462, 0.8572, 0.816], ["N", 0.1746, 0.823, 0.5053], ["N", 0.1237, 0.0087, 0.2655], ["O", 0.501, 0.5941, 0.8687], ["Dy", 0.1559, 0.4303, 0.3848], ["O", 0.956, 0.1252, 0.5492], ["O", 0.4025, 0.8908, 0.0513], ["O", 0.9388, 0.9031, 0.6363], ["O", 0.1863, 0.7941, 0.1263], ["Dy", 0.5112, 0.5061, 0.3589], ["Al", 0.9356, 0.7036, 0.0589], ["O", 0.093, 0.5848, 0.5031], ["O", 0.3159, 0.3969, 0.4834], ["O", 0.395, 0.6675, 0.2987], ["Dy", 0.3725, 0.8381, 0.86], ["O", 0.2215, 0.2711, 0.2598], ["Al", 0.133, 0.082, 0.8747], ["Dy", 0.22, 0.9731, 0.0765], ["O", 0.8994, 0.0561, 0.1755], ["Dy", 0.5411, 0.5533, 0.0478], ["O", 0.1974, 0.2, 0.7866], ["O", 0.187, 0.5679, 0.2472], ["O", 0.8448, 0.3774, 0.5883], ["Dy", 0.6393, 0.0062, 0.7647], ["Dy", 0.2259, 0.7781, 0.3193], ["O", 0.6673, 0.8735, 0.5988], ["N", 0.5626, 0.3937, 0.5144], ["Dy", 0.0579, 0.1975, 0.1895], ["O", 0.3959, 0.5618, 0.6545], ["Dy", 0.0952, 0.0013, 0.4819], ["O", 0.9889, 0.1479, 0.837], ["O", 0.806, 0.6899, 0.4626], ["O", 0.4314, 0.3214, 0.9347], ["O", 0.3825, 0.1127, 0.1302], ["O", 0.3513, 0.6375, 0.0604], ["Dy", 0.8688, 0.2179, 0.7085], ["Dy", 0.4992, 0.8245, 0.2303], ["Dy", 0.989, 0.7511, 0.528], ["Dy", 0.39, 0.9597, 0.5364], ["O", 0.6036, 0.9608, 0.1234], ["Al", 0.2163, 0.6896, 0.0136], ["Dy", 0.3425, 0.4845, 0.8436], ["O", 0.3855, 0.3282, 0.7012], ["N", 0.4338, 0.4463, 0.1873], ["O", 0.4871, 0.0777, 0.6703], ["Dy", 0.62, 0.2738, 0.9641], ["Dy", 0.8634, 0.1282, 0.9874], ["O", 0.0626, 0.647, 0.9957], ["Dy", 0.3874, 0.1659, 0.812], ["N", 0.6955, 0.4498, 0.0053], ["N", 0.9657, 0.4695, 0.8329]]}, "run_times": ["r²SCAN and HSE06 on the channel's crystal in our DFT code (8 atoms): 279 s on 16 vCPUs (AMD EPYC).", "melt, quench and vibrations of the glass with PET-MAD, 6 runs (104 atoms): 2,412 to 2,528 s each on 4 vCPUs (AMD EPYC).", "r²SCAN relaxation of the glass in our DFT code, 6 runs (104 atoms): 136 to 326 s each on 16 vCPUs (AMD EPYC, Intel Xeon).", "levels of the glass in our DFT code, once with HSE06 and twice with dielectric-dependent PBE0, 6 runs (104 atoms): 237 to 625 s each on 16 vCPUs (AMD EPYC, Intel Xeon).", "melt and quench of the insulator on the channel with PET-MAD, 10 runs (241 atoms): 573 to 3,084 s each on 16 vCPUs (AMD EPYC, Intel Xeon).", "r²SCAN relaxation of the stack in our DFT code, 10 runs (241 atoms): 397 to 1,240 s each on 16 vCPUs (AMD EPYC, Intel Xeon)."]}